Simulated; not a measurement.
{"formula": "MgGeWO6", "space_group": "P-31c", "property": "refractive index and optical absorption", "method": {"name": "r²SCAN by independent particles, moved to HSE06's gap, without excitons, local fields, phonons or spin–orbit coupling", "program": "dft", "known_error": "In our tests on 54 crystals with direct gaps over 1.2 eV, it missed the refractive index measured below the gap by 3% on average, while Abbe numbers were about a quarter too high, and absorption near the edge was often only half the measured."}, "notes": ["If p, d or f levels of W form a band edge, spin–orbit coupling mixes them, which can brighten a weak or forbidden transition, though not one that parity forbids.", "The onsets share the error of HSE06's gap. In our tests on 25 oxides of early transition metals to which it gave 2 to 4 eV, HSE06 missed the measured gap, mostly an edge of absorption, by 0.4 eV on average, and was usually too wide.", "The remaining notes are on the crystal's structure and ground state.", "The gap in r²SCAN is typically 20 to 30% too narrow, by our tests."], "values": {"refractive_index_at_long_wavelengths": 2.11, "electronic_permittivity": 4.47, "refractive_index_at_589_nm": 2.18, "refractive_index_at_589_nm_by_polarisation": {"across c": 2.24, "along c": 2.06}, "birefringence_at_long_wavelengths": 0.166, "birefringence_at_589_nm": 0.182, "abbe_number": 21, "onset_of_direct_absorption_at_1_per_μm_eV": 4.21, "onset_above_band_gap_eV": 0.29, "onset_of_direct_absorption_at_10_per_μm_eV": 4.41, "direct_absorption_at_589_nm_per_μm": 0, "efficiency_of_an_ideal_solar_cell_0.5_μm_thick_by_direct_absorption_percent": 0.0}, "structure": {"cell": {"a": 4.969, "c": 9.044}, "sites": [["Mg", "2b", 0, 0, 0], ["Ge", "2c", "1/3", "2/3", 0.25], ["W", "2d", "2/3", "1/3", 0.25], ["O", "12i", 0.0044, 0.3596, 0.1355]], "relaxed_in": "r²SCAN", "starting_structure": "a calculated one from the Alexandria database"}, "ground_state": {"method": "r²SCAN", "program": "dft", "energy_above_hull_meV_per_atom": 127, "magnetic_order": "none"}, "notes_on_the_results": {"notes": ["Every transition is moved up by 1.03 eV, which makes the least direct gap 3.97 eV, as in HSE06. The band gap in HSE06 is 3.92 eV, and without phonons nothing is absorbed between the two.", "The transition across r²SCAN's least direct gap, at Γ, is forbidden or nearly so: its Kane energy 2|p|²/m is under 0.01 eV. The first transition at that point whose mean Kane energy is 1 eV or more lies 0.82 eV higher.", "The polarisations' onsets lie close together: their spread, from where one reaches 1 per μm to where all do, is 0.05 eV.", "Up to 11 eV, the mean ε₂, smoothed by 0.1 eV, has peaks of 7.5 at 5.3 eV and 6.2 at 5.9 eV."]}, "run_times": {"this_property": ["HSE06 single point with band energies (18 atoms, 75 k-points, bands at 5 k-points): 27 s on 16 vCPUs (AMD EPYC).", "r²SCAN single point with independent-particle optics (18 atoms, 108 k-points, 131 bands, k·p interpolation between the k-points): 59 s on 4 vCPUs (AMD EPYC).", "r²SCAN single point with independent-particle optics (18 atoms, 108 k-points, 1 k-point for the optics, 37 empty bands): 16 s on 4 vCPUs (AMD EPYC).", "Together these used 12 vCPU-minutes."]}}